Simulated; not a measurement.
{"formula": "KNaRuF6", "space_group": "P-31c", "property": "electric field gradients and quadrupole couplings", "method": {"name": "r²SCAN", "program": "dft", "known_error": "In our tests on 74 crystals, none a known magnet or with a U, 83 quadrupole couplings lay typically 10% from the measured ones, but small ones can be far off, and in four salts with nearly degenerate d orbitals Fe's Mössbauer splittings were mostly 1.6 to 3 times too large."}, "notes": ["The gradients are for atoms at rest. Vzz is the tensor's principal value of largest size. A coupling is the size of eQVzz/h, for the isotope's tabulated quadrupole moment Q (Stone, IAEA, INDC(NDS)-0833, 2021).", "The remaining notes are on the crystal's structure and ground state.", "r²SCAN can choose the wrong magnetic order, or give one to a crystal that really has none."], "caution": "The crystal's structure or ground state is in some doubt; see the notes after the results.", "values": {"sites": {"K": {"Vzz_1e21_V_per_m2": -0.86, "asymmetry": 0.33, "isotope": "39K", "quadrupole_coupling_size_MHz": 1.26, "highest_NQR_line_MHz": 0.641}, "Na": {"Vzz_1e21_V_per_m2": 0.63, "asymmetry": 0.04, "Vzz_axis": "at 67° to its shortest bond (to F)", "isotope": "23Na", "quadrupole_coupling_size_MHz": 1.58, "highest_NQR_line_MHz": 0.792}, "Ru": {"Vzz_1e21_V_per_m2": 25.6, "asymmetry": 0.06, "isotope": "101Ru", "quadrupole_coupling_size_MHz": 284, "highest_NQR_line_MHz": 85.2}, "F": {"Vzz_1e21_V_per_m2": 13.6, "asymmetry": 0.36}}}, "structure": {"cell": {"a": 5.656, "c": 10.941}, "sites": [["K", "2b", 0, 0, 0], ["Na", "2c", "1/3", "2/3", 0.25], ["Ru", "2d", "2/3", "1/3", 0.25], ["F", "12i", 0.0487, 0.391, 0.6496]], "relaxed_in": "r²SCAN", "starting_structure": "a calculated one from the Alexandria database"}, "ground_state": {"method": "r²SCAN", "program": "dft", "energy_above_hull_meV_per_atom": 21, "magnetic_order": "ferromagnetic", "kind_of_order_is_decided_in_this_method": false}, "notes_on_the_results": {"notes": ["The gradients are those of the magnetic state, whose order, uneven filling of the orbitals or slight distortion can give a site a gradient or an asymmetry that the structure's symmetry forbids. Where it makes a site's atoms differ, the largest is given. Vzz runs from +12.7 to +13.6 at F. An NQR line leaves out the hyperfine field of that order, which would split it.", "The remaining notes are on the crystal's structure and ground state.", "The magnetic order is undecided, since the lowest states are too close to rank with confidence.", "A distortion to a lower symmetry strains the crystal by up to 0.8% and shifts atoms by up to 0.03 Å, which is averaged out in the structure that is given.", "Without a U, the gap in r²SCAN of a compound with moments on an open d shell can be several times too narrow.", "The ground state leaves out spin–orbit coupling, which is strong on Ru, and can change or remove the moments, and with them the order and any gap."]}, "run_times": {"this_property": ["r²SCAN single point with electric field gradients (18 atoms, 147 k-points, spin-polarised): 33 s on 16 vCPUs (Intel Xeon)."]}}